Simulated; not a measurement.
{"formula": "C19H10ClNO4", "space_group": "Cc", "property": "Bader charges", "method": {"name": "r²SCAN+rVV10, with Bader's analysis of the density", "program": "our DFT code", "known_error": "In our tests on over 100 crystals, our DFT code's and VASP's mean charges of an element differed by 0.01 e in the median, and by about 0.3 e at most, in perchlorates, where our DFT code's match a calculation with all the electrons."}, "notes": ["Sites are numbered by element in the order of the structure's list, and are given only where an element's atoms differ by 0.05 e or more.", "A Bader charge is not an oxidation state: in a salt it's usually smaller, and in an alloy it also counts how the atoms share the space.", "Our own script averages the atoms' charges, and gives any maximum of the density on a bond between two like atoms of a non-metal or metalloid to those atoms."], "caution": "The crystal's structure or ground state is in some doubt; see the notes after the results.", "values": {"mean_charges_e": {"C": 0.26, "H": 0.14, "O": -1.18, "N": -1.33, "Cl": -0.21}, "charges_of_unlike_sites_e": {"C1": 1.5, "C2": -0.03, "C3": 0.0, "C4": 0.53, "C5": -0.03, "C6": -0.02, "C7": -0.01, "C8": 0.41, "C9": 0.02, "C10": 0.07, "C11": 1.03, "C12": 0.0, "C13": 0.48, "C14": 0.04, "C15": -0.01, "C16": -0.01, "C17": 1.01, "C18": -0.02, "C19": -0.03, "H1": 0.12, "H2": 0.05, "H3": 0.12, "H4": 0.09, "H5": 0.07, "H6": 0.12, "H7": 0.1, "H8": 0.12, "H9": 0.08, "H10": 0.51, "O1": -1.22, "O2": -1.18, "O3": -1.16, "O4": -1.16}, "mean_basin_volumes_Å3": {"C": 9.4, "H": 5.8, "O": 17.1, "N": 12.5, "Cl": 26.8}}, "structure": {"cell": {"a": 10.869, "b": 10.127, "c": 13.522, "beta": 108.58}, "sites": [["C", "4a", 0, 0.0147, 0], ["C", "4a", 0.0025, 0.3208, 0.6539], ["C", "4a", 0.0449, 0.0444, 0.1099], ["C", "4a", 0.0781, 0.328, 0.2982], ["C", "4a", 0.0926, 0.2952, 0.514], ["C", "4a", 0.104, 0.2812, 0.6189], ["C", "4a", 0.1013, 0.3528, 0.0344], ["C", "4a", 0.143, 0.3795, 0.1418], ["C", "4a", 0.1796, 0.3819, 0.9745], ["C", "4a", 0.1844, 0.2679, 0.367], ["C", "4a", 0.2014, 0.253, 0.4774], ["C", "4a", 0.2637, 0.4371, 0.1887], ["C", "4a", 0.3004, 0.4383, 0.0217], ["C", "4a", 0.3442, 0.4662, 0.1289], ["C", "4a", 0.3769, 0.1126, 0.9802], ["C", "4a", 0.3904, 0.1245, 0.0854], ["C", "4a", 0.4644, 0.1374, 0.8337], ["C", "4a", 0.4709, 0.4783, 0.6717], ["C", "4a", 0.4777, 0.1533, 0.9444], ["H", "4a", 0.0077, 0.0409, 0.2551], ["H", "4a", 0.0105, 0.3079, 0.7353], ["H", "4a", 0.0062, 0.3097, -0.0008], ["H", "4a", 0.1419, 0.0838, 0.1408], ["H", "4a", 0.1494, 0.3597, 0.8918], ["H", "4a", 0.1919, 0.238, 0.6714], ["H", "4a", 0.2964, 0.4624, 0.2709], ["H", "4a", 0.2892, 0.0715, 0.9261], ["H", "4a", 0.3134, 0.0905, 0.1136], ["H", "4a", 0.4595, 0.1353, 0.6548], ["O", "4a", 0.0597, 0.0287, 0.9386], ["O", "4a", 0.3016, 0.2062, 0.5383], ["O", "4a", 0.3653, 0.0964, 0.7692], ["O", "4a", 0.3755, 0.4637, 0.9602], ["N", "4a", 0.0555, 0.3539, 0.196], ["Cl", "4a", 0.3027, 0.1948, 0.326]], "relaxed_in": "r²SCAN+rVV10", "starting_structure": "a measured one from the Crystallography Open Database"}, "ground_state": {"method": "r²SCAN+rVV10", "program": "our DFT code", "energy_above_hull_meV_per_atom": 286, "magnetic_order": "none"}, "notes_on_the_results": {"notes": ["The basins leave out 2% of the cell, where the density is under 0.001 electrons per bohr³.", "The remaining notes are on the crystal's structure and ground state.", "In our tests on crystals of molecules, so narrow a gap in r²SCAN+rVV10 was typically 25 to 40% narrower than HSE06's, which may itself be too narrow."]}, "run_times": {"this_property": ["Our DFT code, r²SCAN+rVV10 single point with Bader charges (70 atoms, 60 k-points): 72 s on 16 vCPUs (Intel Xeon)."]}}